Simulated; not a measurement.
{"formula": "Ba2TiTaS6", "space_group": "R-3m", "property": "band gap", "method": {"name": "HSE06, without phonons or spin–orbit coupling, but for the values that name the coupling", "program": "dft", "known_error": "In our tests on 27 semiconductors to which it gave under 1 eV, HSE06 missed the measured gap by 0.2 eV on average."}, "notes": ["HSE06's band edges were sought on its k-mesh, at points where the ground state's bands lie at or near their edges, and where its own levels pointed to a narrower gap. So a place that symmetry doesn't fix is usually taken from those bands, and is only rough.", "The change that spin–orbit coupling makes to the gap is from HSE06 made self-consistent with it.", "Coordinates of k are in the reciprocal axes of the conventional cell."], "values": {"band_gap_eV": 0.55, "gap_type": "indirect", "valence_top_at": "near k = (0.33, 0.33, 0.25)", "conduction_bottom_at": "zone-boundary point k = (0, 0, 1.5)", "least_direct_gap_eV": 0.95, "least_direct_gap_at": "near k = (0.3, 0, 1.09)", "band_gap_with_spin_orbit_eV": 0.52, "least_direct_gap_with_spin_orbit_eV": 0.94}, "structure": {"cell": {"a": 6.875, "c": 34.108}, "sites": [["Ba", "6c", 0, 0, 0.1224], ["Ba", "6c", 0, 0, 0.2941], ["Ti", "6c", 0, 0, 0.4188], ["Ta", "3a", 0, 0, 0], ["Ta", "3b", 0, 0, 0.5], ["S", "18h", 0.1661, 0.8339, 0.2092], ["S", "18h", 0.1668, 0.8332, 0.6257]], "relaxed_in": "r²SCAN", "starting_structure": "a calculated one from the Alexandria database"}, "ground_state": {"method": "r²SCAN", "program": "dft", "energy_above_hull_meV_per_atom": 30, "band_gap_eV": 0.28, "band_gap_with_spin_orbit_eV": 0.24, "magnetic_order": "none"}, "notes_on_the_results": {"notes": ["The remaining notes are on the crystal's structure and ground state.", "The crystal lies 30 meV per atom above another structure of this formula, one from our own calculations in space group P-3m1."]}, "run_times": {"this_property": ["HSE06 single point with band energies, 3 runs (20 atoms): from 28 s (16 k-points, bands at 3 k-points) to 56 s (32 k-points, bands at 10 k-points) on 16 vCPUs (AMD EPYC), summing to 2.0 min.", "HSE06 single point (20 atoms, 32 k-points): 22 s on 16 vCPUs (AMD EPYC).", "HSE06+SOC single point with band energies (20 atoms, 16 k-points, bands at 3 k-points): 1.9 min on 32 vCPUs (AMD EPYC).", "Together these used 99 vCPU-minutes."]}}